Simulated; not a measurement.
{"material": "amorphous SiO₂/largely crystalline HfO₂ with an oxide layer of 75% Y and 25% B", "family": "dipole layers between amorphous silica and largely crystalline hafnia", "design": {"dopant": "Y", "codopant": "B", "share": 25}, "added_cations_1e14_per_cm2": {"B": 1.81, "Y": 5.44}, "method": "Learned potentials made this structure. NEP89 quenched the two films, and PET-MAD relaxed them, and then, with every mass set to 25 u, melted the middle of the stack at 5000 K, held it at 3200 K for 4.5 ps, cooled it to 1400 K in 9 ps and then to 100 K, and relaxed it. r²SCAN at 500 eV (PAW, Γ point, dipole correction) then relaxed it for up to 12 steps, towards 0.12 eV/Å. Atoms tagged 0 stayed where the potentials put them, and those tagged 2 moved as one body. The undoped stacks' and crystalline oxides' values were calculated beforehand in the DFT code, with the same PAW files. A threshold shift is the vacuum step of a blank, which is the same stack with a layer of HfO₂, less this stack's.", "check_against_measurements": "This method missed its check: for six elements, differences between mean shifts were 0.32 V off, where 0.25 was allowed and predicting no change gives 0.44. That supports a large change's direction, and not its size. The other quantities are unchecked. No measured shift was compared for B. Measured with Y alone, in other stacks: −0.14 V for 0.1 nm of its oxide, and −0.22 V for 0.7 nm (Zheng et al., IEEE Transactions on Electron Devices, 2022).", "limits": "There is no silicon channel, gate metal or fixed charge, and the layer was put at the interface by hand. The potentials have no explicit long-range electrostatics. PET-MAD's energies favour large dipoles more than r²SCAN's do, so it probably exaggerates differences between layers. The slab's free faces can set its gap. The melt's height is fixed by an assumed volume for each oxide, which the added thickness mostly repeats.", "note": "This is one small glass. Its step scatters from glass to glass by 0.6 to 1.2 V, depending on the layer, so only the mean of many is a prediction. A state's shares are as the DFT code divides it among the atoms, and another division would give other shares.", "zero_of_the_shifts": "The blank only adds HfO₂ to HfO₂, which should shift nothing, yet its vacuum step lies 0.26 ± 0.05 V from that of the stack with no layer, for an unknown cause. So the zero of these shifts is unsure by about that much, and those from the blank were mostly more negative than the measured ones.", "threshold_shift_of_all_cells_V": {"mean": -0.289, "standard_error": 0.069, "cells": 127, "mean_from_the_stack_with_no_layer": -0.021}, "r2SCAN": {"vacuum_step_hafnia_less_silica_eV": -2.467, "slab_gap_eV": 3.443, "highest_filled_state_shares": {"Si": 0.03, "O": 0.96, "Hf": 0.0, "Y": 0.01, "B": 0.0}, "lowest_empty_state_shares": {"Si": 0.0, "O": 0.4, "Hf": 0.6, "Y": 0.0, "B": 0.0}, "threshold_shift_V": 0.683, "largest_force_left_eV_per_angstrom": 0.263, "dopants": {"B": {"effective_coordination_number": 2.99, "oxygen_bond_angstrom": 1.368, "share_of_its_oxygens_on_Si": 0.17, "share_of_its_oxygens_on_Hf": 0.67}, "Y": {"effective_coordination_number": 5.61, "oxygen_bond_angstrom": 2.286, "share_of_its_oxygens_on_Si": 0.66, "share_of_its_oxygens_on_Hf": 0.53}}, "Si_O_Si_bridges": 38, "oxygens_on_one_Si": 20, "O_O_bonds": 0}, "structure_from_the_learned_potentials": {"cell_angstrom": [10.5, 10.5, 29.0], "elements": "Si Si Si O O Si O Si O O O O O Si O Si O Si O O O Si O O Si O O O O O Si Si Si O Si Si O Si O O O O Si O Si O O O O O Si Si O O O Si Si O O O Si O O Si O O O O O O O O O O Hf O Hf Hf Hf O O Hf O O O O O O Hf Hf O Hf Hf O O Hf Hf O O Hf Hf Hf O O O Hf O Hf O Hf Hf O O O O O Hf O O Hf O O O O O O O O O O Hf O O O O O Hf O O Hf O O O Hf O O Y Y O O O O Y B O O O O Y O Y B Y O", "tags": "01111111100001010101110111110010001100111110011111000000000100001001011121112222112112211221212212122121211122121112112211112121121122212122222111111111111111111111", "positions_angstrom": [[6.223, 4.49, 6.514], [5.286, 4.564, 10.556], [7.55, 3.292, 9.115], [2.35, 10.156, 10.939], [7.152, 6.315, 13.216], [2.25, 3.982, 10.804], [1.105, 4.416, 9.694], [8.349, 6.77, 12.144], [7.874, 6.631, 10.592], [4.187, 0.811, 5.863], [7.568, 8.087, 5.965], [6.368, 3.982, 8.042], [7.666, 4.291, 5.766], [7.293, 2.794, 15.24], [9.73, 7.758, 7.446], [3.043, 1.031, 11.336], [4.166, 2.169, 8.058], [9.769, 9.424, 12.59], [9.373, 4.705, 7.7], [0.384, 8.82, 13.587], [5.036, 9.309, 13.642], [1.169, 6.922, 16.818], [4.89, 8.663, 6.318], [1.197, 8.583, 16.735], [9.699, 2.794, 16.56], [5.478, 6.047, 9.989], [8.481, 8.398, 12.34], [7.432, 0.543, 10.702], [3.679, 10.112, 8.157], [10.27, 10.38, 7.174], [7.585, 0.37, 9.128], [9.988, 9.17, 8.188], [6.169, 7.696, 6.774], [6.127, 0.39, 8.339], [6.473, 7.352, 9.957], [5.622, 5.797, 13.373], [9.416, 6.224, 5.417], [9.2, 7.764, 5.912], [9.059, 3.696, 9.722], [2.143, 2.348, 11.084], [8.151, 3.872, 14.443], [9.696, 6.141, 12.773], [1.22, 9.088, 10.456], [8.571, 9.499, 8.865], [10.389, 3.931, 8.713], [6.076, 8.526, 10.951], [8.038, 1.838, 8.526], [6.49, 3.475, 10.368], [2.17, 4.768, 12.203], [10.356, 9.751, 11.122], [9.216, 4.729, 6.07], [3.746, 9.859, 6.537], [6.428, 7.874, 8.398], [5.076, 3.48, 5.908], [2.205, 9.547, 5.996], [0.645, 10.102, 5.841], [0.906, 2.618, 6.171], [0.977, 9.071, 8.808], [0.717, 1.18, 5.369], [3.781, 4.104, 10.203], [3.995, 2.358, 6.437], [5.842, 6.102, 6.476], [2.51, 2.918, 6.045], [4.596, 0.791, 8.82], [4.408, 1.029, 10.424], [0.59, 2.769, 7.791], [10.373, 3.712, 5.494], [1.535, 7.671, 11.092], [10.183, 8.895, 5.146], [6.512, 3.535, 16.523], [6.222, 1.982, 14.333], [5.318, 4.628, 12.238], [9.684, 4.6, 22.032], [2.979, 8.318, 14.012], [7.376, 4.656, 18.027], [7.371, 8.678, 16.876], [0.935, 0.465, 22.325], [6.184, 8.373, 23.422], [2.68, 3.127, 23.424], [6.184, 9.847, 22.033], [5.726, 8.937, 19.086], [9.784, 2.106, 19.762], [6.183, 1.875, 21.84], [2.478, 0.806, 18.095], [2.807, 3.332, 18.133], [4.432, 1.83, 23.797], [0.934, 1.835, 23.798], [10.349, 6.636, 17.774], [6.324, 2.042, 19.697], [9.684, 3.129, 23.425], [2.685, 9.85, 22.039], [9.758, 6.917, 19.654], [6.181, 3.125, 23.424], [7.824, 6.285, 16.606], [0.934, 7.083, 23.798], [9.687, 8.378, 23.426], [4.41, 10.246, 18.257], [2.684, 1.877, 21.839], [4.356, 6.284, 20.213], [4.433, 0.463, 22.324], [4.431, 5.712, 22.318], [7.722, 9.781, 18.491], [6.187, 7.123, 21.835], [9.146, 4.203, 17.076], [7.93, 1.83, 23.796], [3.262, 10.228, 14.604], [1.591, 0.525, 15.414], [1.074, 9.756, 18.471], [7.935, 7.08, 23.791], [0.933, 5.716, 22.322], [6.209, 7.108, 19.669], [0.93, 4.277, 23.851], [8.102, 3.107, 19.291], [0.899, 0.65, 20.114], [9.648, 10.024, 17.84], [4.432, 4.271, 23.846], [2.434, 2.158, 19.731], [0.961, 5.891, 20.243], [9.69, 1.879, 21.841], [2.684, 8.376, 23.424], [0.718, 8.346, 19.776], [2.495, 6.37, 17.673], [3.494, 1.071, 12.95], [3.028, 8.897, 18.94], [7.932, 4.273, 23.847], [7.911, 5.764, 19.94], [9.686, 9.85, 22.038], [8.146, 8.229, 19.651], [4.216, 10.254, 16.278], [6.183, 4.597, 22.032], [2.55, 7.045, 19.663], [6.264, 0.77, 18.147], [4.435, 7.078, 23.791], [2.682, 7.127, 21.838], [9.694, 7.129, 21.838], [3.489, 2.97, 15.582], [7.932, 5.712, 22.32], [4.375, 1.061, 20.018], [2.68, 4.599, 22.036], [7.933, 0.462, 22.325], [4.436, 9.52, 23.849], [7.932, 9.522, 23.85], [0.936, 9.525, 23.854], [1.962, 2.223, 16.525], [0.996, 6.252, 15.354], [4.602, 6.993, 12.99], [9.977, 9.8, 15.415], [4.486, 3.07, 13.698], [5.106, 5.058, 14.705], [8.503, 1.816, 15.989], [0.824, 3.221, 20.125], [8.934, 7.86, 15.324], [6.816, 9.986, 12.357], [7.993, 7.611, 16.298], [5.825, 6.039, 18.059], [0.007, 2.013, 17.766], [0.44, 3.14, 15.578], [5.592, 3.649, 18.896], [9.3, 5.566, 15.055], [8.038, 0.678, 20.156], [4.387, 4.538, 17.087], [4.276, 8.191, 13.521], [1.426, 6.732, 12.986], [8.959, 0.021, 13.466]]}, "structure_after_r2SCAN": {"cell_angstrom": [10.5, 10.5, 29.0], "elements": "Si Si Si O O Si O Si O O O O O Si O Si O Si O O O Si O O Si O O O O O Si Si Si O Si Si O Si O O O O Si O Si O O O O O Si Si O O O Si Si O O O Si O O Si O O O O O O O O O O Hf O Hf Hf Hf O O Hf O O O O O O Hf Hf O Hf Hf O O Hf Hf O O Hf Hf Hf O O O Hf O Hf O Hf Hf O O O O O Hf O O Hf O O O O O O O O O O Hf O O O O O Hf O O Hf O O O Hf O O Y Y O O O O Y B O O O O Y O Y B Y O", "tags": "01111111100001010101110111110010001100111110011111000000000100001001011121112222112112211221212212122121211122121112112211112121121122212122222111111111111111111111", "positions_angstrom": [[6.223, 4.49, 6.514], [5.267, 4.508, 10.458], [7.568, 3.275, 9.099], [2.353, 9.934, 10.948], [7.055, 6.283, 13.145], [2.248, 3.797, 10.62], [1.114, 4.47, 9.65], [8.235, 6.722, 12.024], [7.736, 6.528, 10.499], [4.187, 0.811, 5.863], [7.568, 8.087, 5.965], [6.368, 3.982, 8.042], [7.666, 4.291, 5.766], [6.838, 2.67, 14.862], [9.73, 7.758, 7.446], [2.883, 0.917, 11.192], [4.166, 2.169, 8.058], [9.63, 9.477, 12.429], [9.373, 4.705, 7.7], [0.342, 9.087, 13.462], [4.442, 9.388, 13.234], [0.774, 6.875, 16.408], [4.89, 8.663, 6.318], [0.756, 8.532, 16.361], [9.214, 2.744, 16.133], [5.348, 6.001, 9.878], [8.474, 8.332, 12.162], [7.382, 0.505, 10.691], [3.679, 10.112, 8.157], [10.27, 10.38, 7.174], [7.583, 0.354, 9.122], [9.988, 9.17, 8.188], [6.169, 7.696, 6.774], [6.127, 0.39, 8.339], [6.364, 7.293, 9.906], [5.488, 5.78, 13.245], [9.416, 6.224, 5.417], [9.2, 7.764, 5.912], [9.079, 3.673, 9.721], [2.0, 2.168, 10.658], [7.746, 3.758, 14.144], [9.551, 5.974, 12.575], [1.125, 9.012, 10.431], [8.571, 9.499, 8.865], [10.389, 3.931, 8.713], [5.983, 8.47, 10.896], [8.049, 1.82, 8.522], [6.504, 3.45, 10.34], [2.228, 4.404, 12.133], [10.31, 9.833, 11.015], [9.216, 4.729, 6.07], [3.746, 9.859, 6.537], [6.428, 7.874, 8.398], [5.076, 3.48, 5.908], [2.205, 9.547, 5.996], [0.645, 10.102, 5.841], [0.906, 2.618, 6.171], [0.977, 9.071, 8.808], [0.717, 1.18, 5.369], [3.788, 3.951, 10.103], [3.995, 2.358, 6.437], [5.842, 6.102, 6.476], [2.51, 2.918, 6.045], [4.596, 0.791, 8.82], [4.352, 0.953, 10.44], [0.59, 2.769, 7.791], [10.373, 3.712, 5.494], [1.253, 7.558, 11.036], [10.183, 8.895, 5.146], [6.057, 3.39, 16.15], [5.793, 1.879, 13.927], [5.242, 4.605, 12.12], [9.157, 4.51, 21.562], [2.699, 7.952, 13.759], [6.874, 4.553, 17.602], [7.169, 8.775, 16.262], [0.408, 0.374, 21.855], [5.657, 8.283, 22.952], [2.153, 3.036, 22.954], [5.657, 9.757, 21.563], [5.254, 8.805, 18.446], [9.258, 1.962, 19.27], [5.656, 1.784, 21.369], [2.012, 0.791, 17.669], [2.272, 3.337, 17.753], [3.905, 1.74, 23.327], [0.407, 1.745, 23.327], [9.95, 6.527, 17.322], [5.77, 1.953, 19.229], [9.157, 3.038, 22.954], [2.158, 9.76, 21.568], [9.265, 6.82, 19.169], [5.654, 3.035, 22.954], [7.436, 6.307, 16.245], [0.407, 6.993, 23.328], [9.16, 8.287, 22.956], [3.882, 10.16, 17.729], [2.157, 1.787, 21.369], [3.851, 6.205, 19.745], [3.906, 0.373, 21.854], [3.904, 5.621, 21.847], [7.198, 9.723, 18.026], [5.66, 7.033, 21.365], [8.665, 4.124, 16.736], [7.403, 1.74, 23.325], [2.464, 9.966, 14.135], [1.022, 0.544, 15.142], [0.635, 9.713, 18.09], [7.408, 6.99, 23.321], [0.406, 5.626, 21.851], [5.718, 7.029, 19.199], [0.403, 4.187, 23.381], [7.575, 2.996, 18.867], [0.417, 0.566, 19.688], [9.188, 10.067, 17.573], [3.905, 4.181, 23.375], [1.926, 2.123, 19.29], [0.455, 5.805, 19.779], [9.163, 1.789, 21.37], [2.158, 8.285, 22.954], [0.21, 8.257, 19.33], [2.105, 6.347, 17.26], [2.982, 1.105, 12.823], [2.547, 8.859, 18.584], [7.405, 4.182, 23.376], [7.409, 5.68, 19.504], [9.159, 9.759, 21.567], [7.636, 8.133, 19.122], [3.495, 10.001, 15.821], [5.656, 4.507, 21.562], [2.048, 6.992, 19.239], [5.719, 0.693, 17.657], [3.908, 6.988, 23.321], [2.156, 7.036, 21.367], [9.167, 7.039, 21.368], [2.977, 3.092, 15.224], [7.406, 5.622, 21.85], [3.869, 0.965, 19.584], [2.154, 4.509, 21.566], [7.406, 0.371, 21.854], [3.909, 9.43, 23.379], [7.405, 9.431, 23.38], [0.409, 9.435, 23.384], [1.464, 2.244, 16.108], [0.686, 6.132, 14.986], [4.606, 7.026, 12.762], [9.47, 9.817, 15.238], [4.024, 3.114, 13.392], [4.781, 5.088, 14.513], [8.046, 1.694, 15.637], [0.257, 3.104, 19.685], [8.753, 7.731, 14.942], [6.528, 10.002, 12.262], [7.729, 7.58, 15.841], [5.371, 5.974, 17.601], [-0.435, 1.983, 17.317], [-0.069, 3.19, 15.159], [5.061, 3.588, 18.486], [8.961, 5.428, 14.758], [7.476, 0.57, 19.7], [3.848, 4.576, 16.721], [3.977, 8.118, 13.24], [1.256, 6.38, 12.774], [8.666, -0.022, 13.278]]}, "run_times": ["melt and quench of 2 cells with the learned potential PET-MAD, 64 runs (164 atoms): 1,966 to 5,581 s each on 4 vCPUs (AMD EPYC, Intel Xeon).", "r²SCAN relaxation, 127 runs (164 atoms): 121 to 955 s each on 16 vCPUs (AMD EPYC, Intel Xeon).", "HSE06 single point, 4 runs (164 atoms): 541 to 671 s each on 16 vCPUs (AMD EPYC)."]}